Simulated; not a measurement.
{"property": "XPS core-level shifts at a defect", "host": "4H-SiC", "formula": "SiC", "space_group": "P6_3mc", "defect": "P on a site of Si", "symbol": "P_Si(+1)", "charge": 1, "series": ["Core-level shifts of the host's atoms around a guest on a site of Si in 4H-SiC"], "method": "Every value is calculated by DFT, and not measured, in the plane-wave PAW program VASP 6.6.1. The cell has 160 sites, on a lattice from r²SCAN in our DFT code, with one mean-value k-point, a cutoff of 410 eV and the PAW files C, P_GW and Si_GW. The start is the lowest state of this charge in an earlier search of many sites, shapes and spins, in r²SCAN and HSE06. Its relaxation is in the meta-GGA r²SCAN, as a closed shell. That state's bonds, charges and core levels are used to choose at most three atoms, within 5.5 Å of the defect. On that structure, r²SCAN, the screened hybrid HSE06 and the GGA PBEsol give each one's binding energy as the difference of two total energies (ΔSCF), without and with a whole core hole. Its electron leaves the cell, the valence electrons relax, and the atoms and the other core electrons are held. The hole has no spin, and there is no spin–orbit coupling. Such an energy holds a constant of the PAW file, so only its shift is given, from a reference in the same supercell. Our own code aligns each cell with the perfect one by its far atoms' core levels, and takes out the potential of a charged defect's images, as Kumagai and Oba's point charges (Phys. Rev. B 89, 195205) in the crystal's calculated static permittivity. Bader charges are from critic2, with the smooth valence density summed in the whole density's basins, so they can differ from all-electron ones. The warm-ups start from neutral atoms' density, which in a charged cell draws a harmless warning from VASP's mixer (BRMIX).", "definitions": "A positive shift is to a higher binding energy. It's that between two peaks of one sample, with one Fermi level, in the limit of few defects. A defect that moves the Fermi level also moves all the peaks together, which isn't counted. A charged defect's own potential is counted, with no screening by free carriers or by a nearby defect of the other sign. The initial-state part is from the Kohn–Sham core level in the ground state, and the screening part is the rest, which is negative where the electrons screen the hole better than at the reference. The final state is the one that an SCF with a closed shell reached, and there are no satellites, widths or intensities. Few atoms lie beside a dilute defect, so a shift doesn't show that its peak could be seen. A small v is a vacancy.", "lab_check": "This method missed its lab check, whose mark was a mean miss of 25%. On 36 shifts of a host's atom with one or two known bonds changed, r²SCAN's mean miss was 0.63 eV, or 56% of the measured shifts' mean size (59% in HSE06 and 52% in PBEsol). Of the 34 that were measured at 0.3 eV or more, it gave 33 the right sign and 1 almost no shift, but it gave the smaller shift of Si–H in silicon the wrong sign. All are lines of O, C, Si, Ge or As, so no metal's line was checked, and none was measured at a lone defect in a bulk crystal. They are of the same bond at a surface, at an interface or in a film, where its strain, screening and charge differ. Our shift was too large in 13 of the 14 where our defect was charged (mostly O–H), and too small in 15 of the 22 where it was neutral. On 6 shifts between two forms of a guest, mostly in heavily doped or implanted samples, r²SCAN's mean miss was 2.55 eV (89%), with every sign right. Most of that miss is from two shifts in SiO₂ between forms of opposite charge, which it made about 2.5 times too large.", "known_error": "In our tests in r²SCAN, a cell about twice as large moved 35 shifts at 16 charged defects by a mean 0.02 eV (1.5% of their mean size) and at most 0.08, and 12 shifts at 6 neutral ones by a mean 0.04 eV (6%) and at most 0.15, at a deep defect in silicon. A cutoff of 600 eV with harder PAW files for the light elements moved 20 shifts by a mean 0.01 eV (0.7%). Like atoms' core levels in the perfect cells differ by up to 0.04 eV, and mostly by under 0.01, so a shift of under 0.1 eV means little. Searching 61 defects again, with three times the random moves, found a lower state at 7 of their 183 stable charges (4%).", "notes": ["P's own line isn't given, as this defect is the reference for P's other forms in this crystal.", "In our tests on a few gas molecules, the frozen core of this PAW file for Si made Si 2p shifts about 10% larger than all-electron ΔSCF's in PySCF with bonds to F or Cl, and about 20% with bonds to O."], "lines": [{"line": "C 1s", "atom": "C2", "which": "the C whose bonds the defect changes most, or one of several such, which is on or near a site of its own, 1.8 Å from the nearest part of the defect", "neighbours_in_r²SCAN": "1 P at 1.82 Å and 3 Si at 1.92 to 1.93 Å", "Bader_charge_in_r²SCAN_e": -2.47, "against": "the line of C on the same kind of site in the perfect crystal", "shift_eV": {"r²SCAN": 1.14, "HSE06": 1.16, "PBEsol": 1.09}, "shift_from_the_mean_line_of_all_its_sites_eV": {"r²SCAN": 1.12, "HSE06": 1.13, "PBEsol": 1.06}, "agreement_between_methods": "The three methods agree on the sign. They span 0.07 eV, or 6% of their mean size.", "parts_in_r²SCAN_eV": {"initial_state": 1.21, "screening": -0.07}, "alignment_and_images_included_in_r²SCAN_eV": 0.33, "reference_sites_in_r²SCAN": [{"is_this_atom's": true, "share": 0.5, "neighbours": "4 Si at 1.88 to 1.90 Å", "Bader_charge_e": -2.73, "shift_from_the_mean_eV": -0.03}, {"share": 0.5, "neighbours": "4 Si at 1.89 Å", "Bader_charge_e": -2.73, "shift_from_the_mean_eV": 0.03}]}, {"line": "Si 2p", "atom": "Si11", "which": "of the Si at and around the defect, the one with the largest initial-state shift, which is on or near a site of its own, 3.1 Å from the nearest part of the defect", "neighbours_in_r²SCAN": "4 C at 1.87 to 1.92 Å", "Bader_charge_in_r²SCAN_e": 2.73, "against": "the line of Si on the same kind of site in the perfect crystal", "shift_eV": {"r²SCAN": 0.49, "HSE06": 0.5, "PBEsol": 0.48}, "shift_from_the_mean_line_of_all_its_sites_eV": {"r²SCAN": 0.47, "HSE06": 0.48, "PBEsol": 0.46}, "agreement_between_methods": "The three methods agree on the sign. They span 0.02 eV, or 4% of their mean size.", "parts_in_r²SCAN_eV": {"initial_state": 0.49, "screening": 0.0}, "alignment_and_images_included_in_r²SCAN_eV": 0.32, "reference_sites_in_r²SCAN": [{"is_this_atom's": true, "share": 0.5, "neighbours": "4 C at 1.88 to 1.89 Å", "Bader_charge_e": 2.74, "shift_from_the_mean_eV": -0.02}, {"share": 0.5, "neighbours": "4 C at 1.89 to 1.90 Å", "Bader_charge_e": 2.73, "shift_from_the_mean_eV": 0.02}]}], "structure_in_r²SCAN": {"shape": "One P lies on a 4-fold site of Si, with 4 C at 1.82 Å. The site of Si that holds P is of kind 1 of 2, which has 4 C at 1.88 to 1.89 Å in the perfect crystal.", "largest_force_eV_per_Å": 0.02, "triplet_above_the_closed_shell_at_this_structure_and_k_point_eV": 3.0, "nearest_and_most_shifted_atoms": {"columns": "atom, x, y and z (Å from the defect's middle), Bader charge (e), and initial-state shift (eV; C 1s and Si 2p) from its own site in the perfect crystal, or for one of the defect's own atoms from its reference", "rows": ["P1 0.000 0.000 0.000 +2.33 –", "C2 -1.485 -0.857 -0.605 -2.47 +1.21", "C3 1.485 -0.857 -0.605 -2.47 +1.21", "C4 0.000 1.715 -0.605 -2.47 +1.21", "C5 0.000 0.000 1.822 -2.48 +1.20", "Si6 -3.083 0.015 0.008 +2.74 +0.48", "Si7 -1.529 -2.677 0.008 +2.74 +0.48", "Si8 3.084 0.014 0.008 +2.74 +0.48", "Si9 1.555 2.663 0.008 +2.74 +0.48", "Si10 1.530 -2.678 0.008 +2.73 +0.49", "Si11 -1.554 2.665 0.008 +2.73 +0.49", "Si12 -1.553 0.897 2.511 +2.72 +0.48", "Si13 1.555 0.896 2.511 +2.72 +0.47", "Si14 0.001 -1.795 2.511 +2.72 +0.48", "Si15 -1.531 -0.884 -2.536 +2.72 +0.47", "Si16 1.530 -0.884 -2.536 +2.72 +0.48"]}, "primitive_cell_Å": ["3.0779 0.0000 0.0000", "-1.5390 2.6655 0.0000", "0.0000 0.0000 10.0772"], "supercell_matrix": [[0, 4, 0], [2, -1, -1], [-5, -2, 0]], "nearest_image_Å": 12.3}, "run_times": ["r²SCAN relaxation in VASP, with core levels and a triplet's single point (160 atoms): 224 s on 16 vCPUs (Intel Xeon).", "r²SCAN relaxation of the perfect cell in VASP, with core levels and Bader charges (160 atoms): 369 s on 16 vCPUs (AMD EPYC).", "r²SCAN single point in VASP, and its Bader charges in critic2, 2 runs (160 atoms): 228 to 301 s each on 16 vCPUs (AMD EPYC).", "r²SCAN single points without a core hole and with each, in VASP, from a semilocal warm-up, 3 runs (160 atoms): 379 to 752 s each on 16 vCPUs (AMD EPYC).", "HSE06 single point without a core hole, in VASP, from a semilocal warm-up, 2 runs (160 atoms): 537 to 651 s each on 16 vCPUs (AMD EPYC).", "HSE06 single point with a core hole, in VASP, from a semilocal warm-up, 6 runs (160 atoms): 397 to 780 s each on 16 vCPUs (AMD EPYC).", "PBEsol single points without a core hole and with each, in VASP, from a semilocal warm-up, 3 runs (160 atoms): 191 to 373 s each on 16 vCPUs (AMD EPYC).", "PBEsol single point without a core hole, in VASP, from a semilocal warm-up (160 atoms): 72 s on 16 vCPUs (AMD EPYC)."]}